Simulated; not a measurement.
{"formula": "La2Pd4AuGa3", "space_group": "P-4m2", "property": "Mössbauer parameters", "of": {"nucleus": "197Au"}, "method": {"name": "r²SCAN", "program": "dft", "known_error": "Those of linear gold(I) were 11 to 38% too small, and those of square-planar gold(III) up to 1.9 mm/s off, most of all where the measured one is near zero."}, "notes": ["Spin–orbit coupling is left out, which can move the gradients at and beside Au. In our tests it moved some heavy elements' by next to nothing, and Bi's in Bi₂Se₃ by over half.", "The line was fitted to shifts from −1.47 to +2.45 mm/s, so one outside that range may be further off."], "structure": {"cell": {"a": 4.251, "c": 11.012}, "sites": [["La", "2g", 0, 0.5, 0.2564], ["Pd", "1a", 0, 0, 0], ["Pd", "1b", 0.5, 0.5, 0], ["Pd", "2g", 0, 0.5, 0.6531], ["Au", "1c", 0.5, 0.5, 0.5], ["Ga", "1d", 0, 0, 0.5], ["Ga", "2g", 0, 0.5, 0.8788]], "relaxed_in": "r²SCAN", "starting_structure": "a calculated one from the Alexandria database"}, "values": {"sites": {"Au": {"isomer_shift_mm_per_s": null, "quadrupole_splitting_mm_per_s": 0.24, "Vzz_1e21_V_per_m2": 2.31, "asymmetry": 0, "Vzz_axis": "along c"}}}, "ground_state": {"method": "r²SCAN", "program": "dft", "energy_above_hull_meV_per_atom": 43, "magnetic_order": "none"}, "notes_on_the_results": {"notes": ["The parameters are for atoms at rest. Velocities are for the γ ray of 77.3 keV. The splitting has the sign of eQVzz, for the ground level's tabulated quadrupole moment Q of +547 mb (Stone, IAEA, INDC(NDS)-0833, 2021).", "At Au the isomer shift comes out as +3.73 mm/s.", "By Löwdin's projections in the DFT code, Au's d orbitals hold 9.65 electrons, and dxy + dx²−y² − (dxz + dyz)/2 − dz² is −0.01, with z along the axis of Vzz. These counts move charge from anions to cations, so they compare only between sites with like neighbours, and to about 0.03 electron. A positive imbalance makes Vzz more positive, but uneven p orbitals, which aren't counted, often outweigh it.", "The isomer shift is against a source in Pt, from the density at the nucleus by a straight line that is fitted to the measured shifts of 12 sites. It misses those by nearly a fifth of their range, so the shift isn't given as a value."]}, "run_times": {"this_property": ["r²SCAN single point with electric field gradients (10 atoms, 1,960 k-points): 2.1 min on 4 vCPUs (Intel Xeon).", "r²SCAN single point with electric field gradients on a coarser k-mesh as a check (10 atoms, 968 k-points): 2.1 min on 4 vCPUs (Intel Xeon).", "r²SCAN single point (10 atoms, 432 k-points): 36 s on 4 vCPUs (AMD EPYC).", "Together these used 19 vCPU-minutes."]}}